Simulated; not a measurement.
{"formula": "LaNiSiH", "space_group": "P4/nmm", "property": "optical response and colour of a metal", "method": {"name": "r²SCAN", "program": "dft", "known_error": "In our tests on 21 metals, its reflectance near 633 nm missed the measured one by 4 percentage points in the median, but by 19 to 28 in copper, TiN and AuAl₂, and in an earlier test by 38 in VN."}, "notes": ["The spectrum is that of independent particles, without local fields or spin–orbit coupling. The free electrons' damping isn't calculated, but taken as 0.1 eV. The transitions between bands are smeared by 0.1 eV, and their lifetimes, which would smooth peaks and dips, are left out.", "A reflectance is a flat surface's at normal incidence, and the colour is that of its mirror reflection in daylight. They and ε are means over polarisations. The film is free-standing and has that mean ε, and the sunlight is AM1.5G. The sphere is far smaller than the wavelength, and a value for a range is a mean over photon energy.", "r²SCAN misplaces the f levels of La, so the transitions from or to them are unreliable.", "The lowest plasmon is taken as the first energy at which ε₁ rises through zero with an ε₂ under 2, or under 5 if that zero is sharp. The strongest peak of energy loss can lie far higher. Over 8 eV ε₁ often grazes zero, so the plasmon can be many eV wide, and another zero could have counted. Its energy hasn't been tested against measurement."], "values": {"unscreened_plasma_energy_of_free_electrons_eV": 4.26, "least_unscreened_plasma_energy_over_polarisations_eV": 2.99, "polarisation_of_plasmon_and_onset": "across c", "lowest_plasmon_eV": 14.51, "interband_onset_eV": null, "reflectance_percent": {"450 nm": 38, "550 nm": 45, "633 nm": 47, "650 nm": 44}, "permittivity_at_633_nm": {"ε1": 5.4, "ε2": 18}, "interband_ε2": {"0.5 eV": 17, "0.75 eV": 26, "1 eV": 12, "1.25 eV": 6.2, "1.5 eV": 5.5, "2 eV": 17, "3 eV": 8.1, "5 eV": 8.3}, "colour_CIELAB": {"L*": 73, "a*": 1, "b*": 8, "C*": 8}, "sunlight_absorbed_by_an_opaque_piece_percent": 52, "daylight_through_a_10_nm_film_percent": 35, "width_of_hyperbolic_range_eV": 0.0, "absorption_of_a_small_sphere_in_water_um2_per_um3": {"400 to 700 nm": 20, "700 to 1350 nm": 11}, "mean_interband_ε2_from_800_to_2500_nm": 14}, "structure": {"origin_choice": 2, "cell": {"a": 4.021, "c": 7.969}, "sites": [["La", "2c", 0.25, 0.25, 0.3224], ["Ni", "2a", 0.75, 0.25, 0], ["Si", "2c", 0.25, 0.25, 0.8624], ["H", "2b", 0.75, 0.25, 0.5]], "relaxed_in": "r²SCAN", "starting_structure": "a calculated one, made by putting other elements into a structure from the Materials Project or the Crystallography Open Database and relaxing it with the learned potential PET-OMat"}, "ground_state": {"method": "r²SCAN", "program": "dft", "energy_above_hull_meV_per_atom": 0, "magnetic_order": "none"}, "notes_on_the_results": {"notes": ["The free electrons' plasma energy is 4.26 eV (4.8 across c and 3.0 along c). The plasmon is given for light polarised across c, where the crystal conducts best. That polarisation's ε₁ first rises through zero at 1.46 eV, but with an ε₂ of 5.0 that is too damped to count as a plasmon. With such a loss a zero counts only if its width is under a fifth of its energy, and this one's width is 0.31 eV. The lowest zero that is sharp, or has little loss, is the plasmon at 14.51 eV.", "Up to 8 eV, the mean ε₂ of the transitions between bands has local peaks of 29 at 0.7 eV, 17 at 2.0 eV, 8.2 at 4.0 eV and 7.0 at 6.3 eV. For light polarised across c, the ε₂ of the transitions between bands is already over 1 at 0.3 eV, the lowest energy that is looked at, so no onset is given. A clear window, in which it stays under 1 just above the plasmon, is looked for only where the plasmon lies under 5 eV.", "At 633 nm, by axis, ε is 4.5 + 22i across c and 7.1 + 9.5i along c. Depending on the polarisation, it reflects 52% across c and 35% along c, a contrast of 17 points.", "Between 0.5 and 5 eV, a small sphere of it in water absorbs with its most prominent peak at 1.37 eV, where its cross-section for each volume is 26 μm² per μm³ and ε is −3.5 + 4.5i for the polarisation that absorbs most. By 5 eV that cross-section has risen further, to 51. The sphere's plasmon needs ε₁ near −3.5 and a small ε₂.", "From 4.54 eV to 5.33 eV, ε₁ is negative for one polarisation and positive for another, and that is the widest of several such stretches. But to count as hyperbolic it has to be larger in size than ε₂ in both, and no such range is 0.05 eV wide. Within that stretch it comes nearest at 5.23 eV, where ε is 0.81 + 6.8i across c and −0.68 + 5.6i along c."]}, "run_times": {"this_property": ["r²SCAN single point with independent-particle optics (8 atoms, 486 k-points, 110 bands, k·p interpolation between the k-points): 93 s on 4 vCPUs (Intel Xeon)."]}}